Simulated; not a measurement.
{"formula": "Ir2MoAl", "space_group": "P4/mmm", "property": "orbital make-up of the electronic states", "method": {"name": "r²SCAN, with Löwdin's projections of the states", "program": "our DFT code", "known_error": "In our tests on 61 crystals, our DFT code and VASP agreed within 0.05 eV on a centre and 1 point on a share nine times in ten, but another choice of orbitals often changes a share by 10 to 60% of itself, and typically moves a centre by 0.1 eV, or by 0.3 for an early metal's d and 0.7 for a metal's p."}, "notes": ["Our DFT code projects the states on free atoms' orbitals, made orthogonal by Löwdin's method, and our own script averages over energy, so counts and shares are approximate.", "A shell's centre is the mean energy of the middle 80% of its filled states, over all its element's atoms, and its marks are the means around their 10% and 90% points. Its count includes its share of the bonds, so a formally empty shell has one too.", "Energies are from the Fermi level, and states are counted down to −12 eV, or −17 for Mo 4d and Al 3p. A shell may have gaps between its marks, so its centre is a mean and needn't be a level. Weight in a distant band can pull a mark far out, and the centre too.", "Densities of states are of both spins, and are converged to about 5%, except beside narrow peaks and in dips. Those at the Fermi level are averaged over about 0.1 eV, so beside a steep edge they take in its tail.", "The rest of the states lies in shells that aren't named, such as most elements' outer s, or in no orbital, as between the atoms. Most metals' empty p shells aren't projected on, so their neighbours' counts and shares take in part of that weight.", "These states are calculated without spin–orbit coupling, which would split Ir 5d."], "values": {"filled_shells": {"Ir 5d": {"electrons_per_atom": 8.0, "centre_eV": -3.71, "lower_mark_eV": -6.2, "upper_mark_eV": -1.4}, "Mo 4d": {"electrons_per_atom": 5.1, "centre_eV": -3.24, "lower_mark_eV": -5.9, "upper_mark_eV": -0.9}, "Al 3p": {"electrons_per_atom": 2.2, "centre_eV": -5.19, "lower_mark_eV": -8.9, "upper_mark_eV": -1.6}}, "states_at_the_fermi_level_per_eV_per_atom": 0.24, "mean_states_per_eV_per_atom_in_ranges_from_the_fermi_level": {"−1.5 to 0 eV": 0.55, "−0.3 to 0 eV": 0.26, "0 to 0.3 eV": 0.34, "0 to 1.5 eV": 0.66}, "shares_at_the_fermi_level_percent": {"Mo 4d": 46, "Ir 5d": 38, "Al 3p": 7, "the rest": 9}, "states_at_the_fermi_level_per_eV_per_atom_of_its_element": {"Ir 5d": 0.18, "Mo 4d": 0.43, "Al 3p": 0.067}}, "structure": {"cell": {"a": 2.837, "c": 7.002}, "sites": [["Ir", "2g", 0, 0, 0.268], ["Mo", "1c", 0.5, 0.5, 0], ["Al", "1d", 0.5, 0.5, 0.5]], "relaxed_in": "r²SCAN", "starting_structure": "a calculated one from the Alexandria database"}, "ground_state": {"method": "r²SCAN", "program": "our DFT code", "energy_above_hull_meV_per_atom": 11, "magnetic_order": "none"}, "notes_on_the_results": {"notes": ["Within 1.5 eV of the Fermi level the density of states, per eV and atom and averaged over about 0.1 eV, is highest (1.07) at +1.15 eV. Within 1.5 eV of the Fermi level it is lowest (0.24) at the Fermi level."]}, "run_times": {"this_property": ["Our DFT code, r²SCAN single point with density of states (4 atoms, 720 k-points, 5,290-point k-mesh for the density of states): 20 s on 4 vCPUs (AMD EPYC)."]}}